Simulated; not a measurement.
{"material": "amorphous Sc₀.₉Mg₀.₁O₁.₄₅ on monolayer MoTe₂", "family": "amorphous insulators on monolayer channels", "design": {"channel": "MoTe2", "host": "Sc", "guest": "Mg", "share": 0.1, "nitrogen": 0}, "what": "one periodic stack of amorphous Sc₀.₉Mg₀.₁O₁.₄₅ and monolayer MoTe₂, with two interfaces", "formula": "Mg6Mo12Sc54H8O91Te24", "method": "A stack is periodic, with one perfect trigonal prismatic sheet of 12 formula units between the two faces of a film of the insulator. The film was melted and quenched alone by the learned potential PET-MAD, with every mass set to 25 u, and four hydrogens on each face, which extra anions balance (two H₂O in an oxide). Restraints kept it within 21 Å, the anions apart, and each hydrogen on an anion near its face. That potential, with D3's dispersion, laid the sheet on the film and set the stack's height. Then r²SCAN+rVV10 relaxed its atoms for up to about eight steps at Γ, and r²SCAN at one other k-point lined up the sheet and the film's middle by the potentials at their atoms. The insulator's edges are medians over 6 cells of the glass alone, which PET-MAD quenched and r²SCAN relaxed. They are from PBE0 with 1/ε∞ of exact exchange, in one snapshot of PET-MAD's zero-point and 300 K vibrations. The sheet is cut from the 2H crystal, as r²SCAN+rVV10 relaxes that. Its edges are the free sheet's in HSE06, each moved as spin–orbit coupling moves r²SCAN's. The code is our DFT code, but for the crystal, the spin–orbit shifts and the glass's ε∞, which are VASP's.", "check_against_measurements": {"summary": "This method failed its check, against 20 barriers for holes by photoemission on MoS₂ and WS₂ of one or more layers. A change of insulator was 1.31 eV off (root mean square), where 0.5 was allowed and predicting no change gives 1.28. The values were 1.0 eV off, and the worst, one each of TiO₂ and ZnO, 2.5 eV. Three changes of channel on silica were 0.95 eV off, against 0.57. Six conduction edges by internal photoemission were from 0.4 eV too low to 1.4 eV too high. These figures are from before hydrogen was tethered to the anions in the melt. The channel's gap, which the barrier for electrons subtracts, is unchecked, as are the density, the permittivity and the bonds.", "properties": {}}, "caveats": ["The barriers rest on the dipoles of the film's faces, which the potential and the assumed amount of hydrogen set, and the standard errors leave that out. The potential feels no long-range field, and nothing keeps a film unpolarised. So a stack's barriers are for the film's middle, between faces whose own can differ by 2 eV. An insulator that is grown on a sheet may meet it quite differently, and its screening of the sheet's gap isn't included.", "A stack has a gap if r²SCAN gives it over 0.3 eV at its one k-point. The others are averaged in, and the mean is unsound if they are the majority.", "By our own rule, a cell is partly crystallised if its cations' strongest Bragg peak is over half a perfect crystal's. Glassy ones have 0.15 to 0.4 of it, and some lie between.", "The hybrid's gaps of these glasses can miss those of real films by about 2 eV either way. Silica's is 9.9 eV against a measured 8.9 (Afanas'ev and Stesmans, 2000).", "The quick quench leaves defects in some films, such as molecules of water, or silicon with under four anions."], "this_stack": {"electron_barrier_ev": 2.427, "hole_barrier_ev": 2.164, "r2scan_gap_at_one_k_point_ev": 1.512}, "mean_of_all_stacks": {"electron_barrier_ev": 2.63, "hole_barrier_ev": 1.961, "percent_with_a_gap": 100.0}, "partly_crystallised": false, "strongest_bragg_peak_of_the_cations": 0.374, "closest_pair_across_without_hydrogen": {"atoms": "Te–O", "angstrom": 2.92}, "hydrogens_on_no_anion": 0, "oxygens_with_two_or_more_hydrogens": 0, "quench_ps": 14.7, "structure_from_learned_potential": {"lattice_angstrom": [[12.271, 0.0, 0.0], [-6.135, 10.627, 0.0], [0.0, 0.0, 24.007]], "sites_fractional": [["Mo", 0.1511, 0.6749, 0.0712], ["Te", 0.8192, 0.3391, 0.9975], ["Te", 0.8172, 0.3417, 0.1456], ["Mo", 0.3195, 0.0089, 0.071], ["Te", 0.9847, 0.6746, 0.9954], ["Te", 0.9838, 0.6743, 0.1457], ["Mo", 0.151, 0.1784, 0.0711], ["Te", 0.82, 0.8438, 0.9943], ["Te", 0.8181, 0.8414, 0.1455], ["Mo", 0.3179, 0.5082, 0.0698], ["Te", 0.9832, 0.177, 0.9968], ["Te", 0.9846, 0.1752, 0.1465], ["Mo", 0.4859, 0.843, 0.0701], ["Te", 0.1506, 0.5082, 0.9959], ["Te", 0.1524, 0.5089, 0.1457], ["Mo", 0.4827, 0.3409, 0.0704], ["Te", 0.1502, 0.0094, 0.9981], ["Te", 0.1505, 0.009, 0.144], ["Mo", 0.6547, 0.6772, 0.0692], ["Te", 0.3169, 0.3416, 0.9949], ["Te", 0.3186, 0.3434, 0.1459], ["Mo", 0.8183, 0.0084, 0.0709], ["Te", 0.4853, 0.6756, 0.9949], ["Te", 0.4891, 0.6761, 0.1426], ["Mo", 0.6498, 0.1737, 0.0711], ["Te", 0.3177, 0.8405, 0.9965], ["Te", 0.319, 0.8419, 0.1461], ["Mo", 0.818, 0.5086, 0.0708], ["Te", 0.4843, 0.1746, 0.9953], ["Te", 0.4839, 0.1759, 0.1457], ["Mo", 0.9825, 0.84, 0.0708], ["Te", 0.65, 0.5082, 0.996], ["Te", 0.6507, 0.5087, 0.1449], ["Mo", 0.9862, 0.3425, 0.0719], ["Te", 0.652, 0.0086, 0.9954], ["Te", 0.6514, 0.0081, 0.1457], ["Sc", 0.6932, 0.4943, 0.5735], ["O", 0.3687, 0.2343, 0.8379], ["O", 0.8441, 0.0946, 0.5194], ["O", 0.5616, 0.771, 0.5299], ["O", 0.7888, 0.1932, 0.6285], ["O", 0.8006, 0.6095, 0.7002], ["Sc", 0.2485, 0.6229, 0.5061], ["Sc", 0.5982, 0.3317, 0.8205], ["Sc", 0.352, 0.0583, 0.8223], ["Sc", 0.6845, 0.7495, 0.3471], ["O", 0.9243, 0.7506, 0.8416], ["Mg", 0.6365, 0.0079, 0.3586], ["O", 0.2222, 0.9408, 0.8789], ["O", 0.4916, 0.8744, 0.6642], ["O", 0.0345, 0.6594, 0.4193], ["Sc", 0.0157, 0.0653, 0.7292], ["O", 0.3169, 0.1879, 0.5949], ["Sc", 0.2036, 0.7681, 0.6004], ["O", 0.3412, 0.6985, 0.5851], ["Sc", 0.5337, 0.8763, 0.5831], ["O", 0.0714, 0.8978, 0.4658], ["O", 0.0766, 0.1388, 0.6534], ["O", 0.6706, 0.4119, 0.3715], ["O", 0.7636, 0.4294, 0.782], ["O", 0.3503, 0.6315, 0.2613], ["Sc", 0.358, 0.5031, 0.3177], ["O", 0.6469, 0.1804, 0.4708], ["O", 0.038, 0.7189, 0.7305], ["O", 0.3904, 0.1322, 0.4925], ["O", 0.2812, 0.9673, 0.6488], ["Sc", 0.2416, 0.0844, 0.4336], ["O", 0.8205, 0.2366, 0.7997], ["Sc", 0.3883, 0.3679, 0.7751], ["O", 0.5816, 0.317, 0.5413], ["O", 0.3038, 0.9535, 0.4166], ["O", 0.5912, 0.8085, 0.7718], ["O", 0.5395, 0.5651, 0.3379], ["Sc", 0.0195, 0.1109, 0.4861], ["O", 0.3306, 0.6387, 0.3677], ["O", 0.81, 0.6913, 0.3904], ["O", 0.5368, 0.0334, 0.5564], ["O", 0.5696, 0.8249, 0.3405], ["O", 0.7688, 0.4543, 0.8809], ["O", 0.3651, 0.9657, 0.7582], ["O", 0.1962, 0.4902, 0.7117], ["Sc", 0.1924, 0.8882, 0.722], ["O", 0.7189, 0.9313, 0.6086], ["Sc", 0.8318, 0.2045, 0.716], ["Mg", 0.6975, 0.7586, 0.5818], ["Sc", 0.899, 0.4148, 0.8274], ["Sc", 0.473, 0.7525, 0.4178], ["Sc", 0.6764, 0.2265, 0.5714], ["Sc", 0.2331, 0.1998, 0.3191], ["Sc", 0.4389, 0.5839, 0.5585], ["O", 0.4676, 0.5417, 0.7375], ["Sc", 0.8326, 0.2202, 0.4624], ["O", 0.7853, 0.5303, 0.4887], ["O", 0.5583, 0.4764, 0.8317], ["O", 0.8491, 0.0467, 0.7004], ["Sc", 0.1288, 0.0243, 0.6204], ["O", 0.6519, 0.7148, 0.8744], ["O", 0.8164, 0.6895, 0.5943], ["Sc", 0.7288, 0.4209, 0.7], ["O", 0.5769, 0.552, 0.5401], ["O", 0.1102, 0.6626, 0.5274], ["Mg", 0.9499, 0.8763, 0.3976], ["Sc", 0.1843, 0.343, 0.6614], ["O", 0.5755, 0.7073, 0.6483], ["Sc", 0.9617, 0.5166, 0.483], ["O", 0.54, 0.1475, 0.8374], ["O", 0.0264, 0.5936, 0.6304], ["O", 0.6271, 0.7366, 0.4276], ["O", 0.2329, 0.0405, 0.2801], ["O", 0.7561, 0.0234, 0.8521], ["O", 0.5222, 0.1704, 0.6421], ["Sc", 0.6617, 0.3496, 0.4528], ["O", 0.6454, 0.0649, 0.7307], ["Sc", 0.9315, 0.3937, 0.6148], ["Sc", 0.4051, 0.2976, 0.5119], ["Sc", 0.3383, 0.997, 0.335], ["O", 0.5214, 0.405, 0.4481], ["Sc", 0.7354, 0.6148, 0.853], ["O", 0.3657, 0.1745, 0.3664], ["O", 0.5252, 0.3118, 0.7421], ["O", 0.8685, 0.3486, 0.5304], ["O", 0.8124, 0.1549, 0.3677], ["Mg", 0.4046, 0.7878, 0.3057], ["O", 0.0727, 0.8345, 0.5924], ["O", 0.9024, 0.394, 0.7016], ["O", 0.7652, 0.4026, 0.617], ["O", 0.1167, 0.5081, 0.4519], ["Sc", 0.9376, 0.0836, 0.3601], ["Sc", 0.3538, 0.6446, 0.669], ["O", 0.0357, 0.3097, 0.6137], ["O", 0.3302, 0.4866, 0.6232], ["O", 0.0673, 0.2062, 0.3014], ["O", 0.019, 0.3461, 0.8641], ["O", 0.2187, 0.2128, 0.4822], ["Sc", 0.7372, 0.8649, 0.8233], ["O", 0.0119, 0.2417, 0.44], ["O", 0.2427, 0.7274, 0.683], ["Sc", 0.9487, 0.7034, 0.6466], ["Sc", 0.8571, 0.5506, 0.3749], ["O", 0.1111, 0.4169, 0.3512], ["O", 0.8535, 0.3887, 0.4216], ["Sc", 0.1864, 0.3891, 0.4284], ["O", 0.297, 0.2833, 0.7067], ["Sc", 0.9047, 0.7654, 0.7575], ["Sc", 0.9348, 0.1714, 0.84], ["O", 0.5861, 0.4517, 0.649], ["O", 0.8498, 0.9091, 0.3319], ["O", 0.3037, 0.3666, 0.3801], ["Sc", 0.0554, 0.9378, 0.8486], ["O", 0.1673, 0.9966, 0.7824], ["O", 0.1, 0.0645, 0.382], ["Sc", 0.8915, 0.1047, 0.6067], ["Sc", 0.9532, 0.832, 0.5333], ["O", 0.065, 0.5299, 0.7954], ["Sc", 0.624, 0.6061, 0.6964], ["Sc", 0.6574, 0.9046, 0.6955], ["Sc", 0.4906, 0.3838, 0.3619], ["Sc", 0.7235, 0.9052, 0.4795], ["Sc", 0.1768, 0.8091, 0.4664], ["Sc", 0.4806, 0.0219, 0.6935], ["O", 0.7822, 0.7846, 0.5069], ["O", 0.7198, 0.691, 0.7757], ["Sc", 0.5085, 0.6198, 0.8134], ["O", 0.2323, 0.7812, 0.3166], ["Sc", 0.0798, 0.5769, 0.7137], ["Sc", 0.6786, 0.6167, 0.4609], ["Mg", 0.6535, 0.0862, 0.8147], ["Sc", 0.3866, 0.0702, 0.5768], ["O", 0.4827, 0.9822, 0.3211], ["O", 0.3398, 0.7764, 0.4613], ["Sc", 0.4669, 0.0025, 0.4725], ["O", 0.3281, 0.5154, 0.4928], ["O", 0.3686, 0.3534, 0.284], ["O", 0.2953, 0.9033, 0.537], ["Sc", 0.4384, 0.2807, 0.6629], ["O", 0.9183, 0.9392, 0.7926], ["O", 0.8858, 0.9799, 0.4366], ["O", 0.0171, 0.9024, 0.6898], ["O", 0.0472, 0.0939, 0.8769], ["Mg", 0.922, 0.3447, 0.3519], ["O", 0.5901, 0.9457, 0.4398], ["O", 0.3224, 0.4706, 0.8226], ["Sc", 0.1374, 0.592, 0.3669], ["Sc", 0.1485, 0.4228, 0.7987], ["O", 0.964, 0.5178, 0.3253], ["O", 0.9993, 0.0057, 0.5604], ["O", 0.0426, 0.233, 0.767], ["H", 0.1757, 0.7574, 0.2854], ["H", 0.1755, 0.9919, 0.2509], ["H", 0.0877, 0.2932, 0.3115], ["H", 0.3431, 0.6185, 0.2218], ["H", 0.3593, 0.2629, 0.874], ["H", 0.1105, 0.1521, 0.9022], ["H", 0.7665, 0.443, 0.9207], ["H", 0.2338, 0.8955, 0.9089]]}, "structure_after_r2scan": {"lattice_angstrom": [[12.271, 0.0, 0.0], [-6.135, 10.627, 0.0], [0.0, 0.0, 24.007]], "sites_fractional": [["Mo", 0.1047, 0.6246, 0.0791], ["Te", 0.7718, 0.2886, 0.004], ["Te", 0.7704, 0.29, 0.154], ["Mo", 0.273, 0.9588, 0.078], ["Te", 0.939, 0.624, 0.0038], ["Te", 0.937, 0.6225, 0.1542], ["Mo", 0.1026, 0.1261, 0.0779], ["Te", 0.7745, 0.793, 0.0021], ["Te", 0.7699, 0.7892, 0.1534], ["Mo", 0.2734, 0.4574, 0.0776], ["Te", 0.9358, 0.1258, 0.0035], ["Te", 0.9371, 0.1236, 0.1543], ["Mo", 0.4391, 0.7893, 0.0778], ["Te", 0.1048, 0.4581, 0.0039], ["Te", 0.1072, 0.4579, 0.1534], ["Mo", 0.436, 0.2886, 0.0781], ["Te", 0.1011, 0.9564, 0.005], ["Te", 0.1028, 0.9572, 0.1513], ["Mo", 0.6079, 0.6252, 0.0759], ["Te", 0.2707, 0.2902, 0.0025], ["Te", 0.2704, 0.2901, 0.1534], ["Mo", 0.7721, 0.9573, 0.0783], ["Te", 0.4392, 0.624, 0.0017], ["Te", 0.4438, 0.623, 0.151], ["Mo", 0.6038, 0.1232, 0.0786], ["Te", 0.2715, 0.7899, 0.0039], ["Te", 0.2734, 0.7924, 0.1528], ["Mo", 0.772, 0.4564, 0.0783], ["Te", 0.4389, 0.1241, 0.003], ["Te", 0.4379, 0.1244, 0.1539], ["Mo", 0.935, 0.7876, 0.0787], ["Te", 0.6042, 0.4555, 0.0032], ["Te", 0.6041, 0.4573, 0.1525], ["Mo", 0.938, 0.2907, 0.0793], ["Te", 0.605, 0.9571, 0.0032], ["Te", 0.6044, 0.9559, 0.1534], ["Sc", 0.7052, 0.5072, 0.5716], ["O", 0.3799, 0.2424, 0.8347], ["O", 0.8573, 0.1077, 0.5169], ["O", 0.5695, 0.7814, 0.5258], ["O", 0.7979, 0.2039, 0.6267], ["O", 0.8125, 0.6199, 0.6992], ["Sc", 0.2626, 0.6369, 0.5028], ["Sc", 0.6079, 0.3396, 0.8186], ["Sc", 0.3619, 0.065, 0.8228], ["Sc", 0.6969, 0.7614, 0.3441], ["O", 0.9332, 0.7613, 0.8418], ["Mg", 0.6509, 0.0214, 0.3555], ["O", 0.2345, 0.9612, 0.8832], ["O", 0.5009, 0.8921, 0.6601], ["O", 0.0481, 0.6729, 0.418], ["Sc", 0.0207, 0.0722, 0.7264], ["O", 0.3311, 0.203, 0.5916], ["Sc", 0.2126, 0.7755, 0.5983], ["O", 0.3514, 0.709, 0.583], ["Sc", 0.5396, 0.8874, 0.579], ["O", 0.084, 0.9127, 0.4649], ["O", 0.0901, 0.1492, 0.6524], ["O", 0.6848, 0.4266, 0.3689], ["O", 0.775, 0.441, 0.7815], ["O", 0.3468, 0.6434, 0.2592], ["Sc", 0.3663, 0.5156, 0.316], ["O", 0.6579, 0.1928, 0.4631], ["O", 0.0491, 0.7282, 0.7291], ["O", 0.4038, 0.1468, 0.4902], ["O", 0.2927, 0.986, 0.6488], ["Sc", 0.2564, 0.1006, 0.4316], ["O", 0.8309, 0.2474, 0.7976], ["Sc", 0.4001, 0.3779, 0.7728], ["O", 0.5966, 0.3314, 0.5377], ["O", 0.3169, 0.9692, 0.4147], ["O", 0.6011, 0.8161, 0.7665], ["O", 0.5501, 0.5787, 0.3345], ["Sc", 0.033, 0.1226, 0.4832], ["O", 0.3451, 0.6518, 0.3686], ["O", 0.8225, 0.7035, 0.3883], ["O", 0.5485, 0.0474, 0.5513], ["O", 0.5819, 0.8367, 0.3375], ["O", 0.7702, 0.4588, 0.8813], ["O", 0.3786, 0.9764, 0.7574], ["O", 0.2066, 0.5, 0.7104], ["Sc", 0.2069, 0.8963, 0.7209], ["O", 0.7256, 0.9421, 0.6047], ["Sc", 0.8465, 0.2169, 0.7143], ["Mg", 0.7055, 0.7697, 0.5788], ["Sc", 0.9083, 0.4228, 0.828], ["Sc", 0.4891, 0.7674, 0.4171], ["Sc", 0.6867, 0.2389, 0.5717], ["Sc", 0.2453, 0.2138, 0.3169], ["Sc", 0.4501, 0.5962, 0.5575], ["O", 0.4814, 0.5508, 0.7341], ["Sc", 0.8455, 0.2335, 0.4595], ["O", 0.7999, 0.545, 0.487], ["O", 0.5681, 0.486, 0.8271], ["O", 0.8575, 0.0547, 0.6968], ["Sc", 0.1417, 0.0353, 0.6194], ["O", 0.6585, 0.7219, 0.8707], ["O", 0.8252, 0.7025, 0.594], ["Sc", 0.7394, 0.4319, 0.6991], ["O", 0.5873, 0.5631, 0.5381], ["O", 0.1234, 0.6738, 0.5254], ["Mg", 0.9621, 0.8881, 0.3959], ["Sc", 0.1947, 0.3523, 0.6602], ["O", 0.579, 0.7163, 0.6441], ["Sc", 0.9743, 0.5299, 0.4811], ["O", 0.5503, 0.1561, 0.8364], ["O", 0.0366, 0.6045, 0.6285], ["O", 0.6423, 0.7503, 0.4248], ["O", 0.2412, 0.0516, 0.279], ["O", 0.7648, 0.031, 0.8483], ["O", 0.5359, 0.1838, 0.6376], ["Sc", 0.6751, 0.3639, 0.4502], ["O", 0.6576, 0.0781, 0.7282], ["Sc", 0.9412, 0.4051, 0.6128], ["Sc", 0.419, 0.3133, 0.5099], ["Sc", 0.3511, 0.012, 0.333], ["O", 0.5365, 0.4209, 0.4454], ["Sc", 0.7438, 0.6232, 0.8503], ["O", 0.3793, 0.1902, 0.364], ["O", 0.5374, 0.3176, 0.739], ["O", 0.8782, 0.36, 0.5283], ["O", 0.8271, 0.1684, 0.3649], ["Mg", 0.4151, 0.8004, 0.306], ["O", 0.0832, 0.8452, 0.5911], ["O", 0.9124, 0.4048, 0.6993], ["O", 0.7757, 0.4142, 0.6158], ["O", 0.1296, 0.5196, 0.4495], ["Sc", 0.9505, 0.0964, 0.3576], ["Sc", 0.3644, 0.6534, 0.6673], ["O", 0.0415, 0.316, 0.6145], ["O", 0.3386, 0.497, 0.6217], ["O", 0.0803, 0.2199, 0.2993], ["O", 0.0265, 0.3527, 0.8624], ["O", 0.233, 0.2306, 0.4796], ["Sc", 0.7462, 0.8722, 0.8195], ["O", 0.0235, 0.2531, 0.4373], ["O", 0.2532, 0.7385, 0.6815], ["Sc", 0.959, 0.7159, 0.6455], ["Sc", 0.8718, 0.5641, 0.3723], ["O", 0.1294, 0.432, 0.3488], ["O", 0.8686, 0.4027, 0.4193], ["Sc", 0.2012, 0.3998, 0.4279], ["O", 0.3094, 0.2946, 0.7043], ["Sc", 0.9192, 0.7766, 0.757], ["Sc", 0.9438, 0.1779, 0.8382], ["O", 0.5982, 0.465, 0.6472], ["O", 0.8642, 0.9216, 0.3296], ["O", 0.318, 0.3809, 0.3775], ["Sc", 0.0654, 0.9481, 0.8495], ["O", 0.1759, 0.996, 0.7833], ["O", 0.1134, 0.081, 0.3816], ["Sc", 0.9005, 0.1142, 0.6037], ["Sc", 0.9645, 0.8448, 0.5322], ["O", 0.0721, 0.5365, 0.7935], ["Sc", 0.6382, 0.6215, 0.6932], ["Sc", 0.6649, 0.9184, 0.6919], ["Sc", 0.5054, 0.399, 0.359], ["Sc", 0.7375, 0.9195, 0.4778], ["Sc", 0.191, 0.8246, 0.4648], ["Sc", 0.4935, 0.0392, 0.692], ["O", 0.7935, 0.7964, 0.5053], ["O", 0.7326, 0.7028, 0.7734], ["Sc", 0.5177, 0.6287, 0.8098], ["O", 0.2444, 0.7963, 0.318], ["Sc", 0.0889, 0.5859, 0.712], ["Sc", 0.6914, 0.6294, 0.4585], ["Mg", 0.6646, 0.0972, 0.8122], ["Sc", 0.3977, 0.0823, 0.5734], ["O", 0.495, 0.9957, 0.3202], ["O", 0.3543, 0.7928, 0.4596], ["Sc", 0.4853, 0.0223, 0.4677], ["O", 0.3389, 0.5257, 0.4916], ["O", 0.3779, 0.3678, 0.2809], ["O", 0.3027, 0.914, 0.5369], ["Sc", 0.4506, 0.2931, 0.66], ["O", 0.9306, 0.9513, 0.792], ["O", 0.898, 0.9916, 0.4344], ["O", 0.0245, 0.9113, 0.6886], ["O", 0.0577, 0.1059, 0.877], ["Mg", 0.939, 0.3585, 0.3494], ["O", 0.6069, 0.9602, 0.4369], ["O", 0.3324, 0.479, 0.8188], ["Sc", 0.1524, 0.605, 0.367], ["Sc", 0.1561, 0.4301, 0.7963], ["O", 0.9809, 0.5323, 0.3233], ["O", 0.0111, 0.0186, 0.5587], ["O", 0.0485, 0.2413, 0.7639], ["H", 0.183, 0.7731, 0.2886], ["H", 0.1749, 0.9972, 0.2539], ["H", 0.102, 0.3073, 0.3097], ["H", 0.2655, 0.6142, 0.2423], ["H", 0.3613, 0.2655, 0.8704], ["H", 0.1158, 0.1614, 0.9048], ["H", 0.7609, 0.4414, 0.9208], ["H", 0.2459, 0.926, 0.917]]}, "definitions": "The barrier for holes is the channel's valence edge less the insulator's, and that for electrons is the insulator's conduction edge less the channel's. By our own rule, the glass's valence edge passes over one filled level for every 20 anions, which in oxides usually puts it 0.2 to 0.7 eV under the highest, and with nitrogen can put it further. Its conduction edge passes over up to as many empty levels that are spread over fewer than ten atoms.", "run_times": ["r²SCAN and HSE06 on the channel in our DFT code, 2 runs (3 to 12 atoms): 17 to 235 s each on 16 vCPUs (AMD EPYC, Intel Xeon).", "melt, quench and vibrations of the glass with PET-MAD, 6 runs (108 atoms): 917 to 2,908 s each on 4 vCPUs (AMD EPYC, Intel Xeon).", "r²SCAN relaxation of the glass in our DFT code, 6 runs (108 atoms): 104 to 347 s each on 16 vCPUs (AMD EPYC, Intel Xeon).", "levels of the glass in our DFT code, once with HSE06 and twice with dielectric-dependent PBE0, 6 runs (108 atoms): 238 to 462 s each on 16 vCPUs (AMD EPYC).", "melt and quench of the film with PET-MAD, 16 runs (159 atoms): 1,037 to 3,453 s each on 4 vCPUs (AMD EPYC, Intel Xeon).", "relaxation of the sheet on the film with PET-MAD and D3, 16 runs (195 atoms): 449 to 844 s each on 4 vCPUs (AMD EPYC).", "r²SCAN+rVV10 relaxation of the stack in our DFT code, 15 runs (195 atoms): 122 to 194 s each on 16 vCPUs (AMD EPYC).", "r²SCAN+rVV10 relaxation of the stack in our DFT code, with no result as it stopped with an error, 2 runs: 103 to 145 s each on 16 vCPUs (AMD EPYC)."]}